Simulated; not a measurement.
{"formula": "Hf6NiRu5", "space_group": "Immm", "property": "Mössbauer parameters", "of": {"nucleus": "99Ru"}, "method": {"name": "r²SCAN", "program": "dft", "known_error": "In our tests its isomer shifts missed 11 measured ones by 0.06 mm/s on average, of a range of 1.9."}, "notes": ["The parameters are for atoms at rest. Velocities are for the γ ray of 89.4 keV. The coupling is eQVzz, for the excited level's tabulated quadrupole moment Q of +231 mb (Stone, IAEA, INDC(NDS)-0833, 2021). A site's number counts its element's sites in the structure's order.", "The hyperfine field rests on the calculated magnetic order, leaves out its orbital and dipolar parts, which can be as large, and isn't given as a value. In our tests on two oxides, with parallel spins, it was 0.9 and 2.9 times the measured one.", "The isomer shift is against Ru metal, from the density at the nucleus by a straight line that is fitted to the measured shifts of 11 sites. Four of those are complex ions, which we calculated in salts of our own choice. We haven't compared this nucleus's calculated couplings with measured ones.", "Spin–orbit coupling is left out, which can move the gradients at and beside Hf. In our tests it moved some heavy elements' by next to nothing, and Bi's in Bi₂Se₃ by over half.", "The gradients are those of the magnetic state, whose order, uneven filling of the orbitals or slight distortion can give a site a gradient or an asymmetry that the structure's symmetry forbids.", "The remaining notes are on the crystal's structure and ground state.", "r²SCAN can give a metal moments that are too large, or that the real one lacks, and can choose the wrong order."], "caution": "Some of these results are doubtful; see the notes after them.", "values": {"sites": {"Ru1": {"isomer_shift_mm_per_s": 0.01, "quadrupole_coupling_mm_per_s": 0.11, "Vzz_1e21_V_per_m2": 1.42, "asymmetry": 0.05, "Vzz_axis": "along b", "contact_hyperfine_field_T": null}, "Ru2": {"isomer_shift_mm_per_s": 0.01, "quadrupole_coupling_mm_per_s": 0.05, "Vzz_1e21_V_per_m2": 0.65, "asymmetry": 0.78, "Vzz_axis": "along a", "contact_hyperfine_field_T": null}, "Ru3": {"isomer_shift_mm_per_s": -0.1, "quadrupole_coupling_mm_per_s": -0.02, "contact_hyperfine_field_T": null}}, "mean_isomer_shift_mm_per_s": -0.04}, "structure": {"cell": {"a": 4.559, "b": 6.445, "c": 13.682}, "sites": [["Hf", "4g", 0, 0.2489, 0], ["Hf", "8l", 0, 0.2507, 0.3339], ["Ni", "2b", 0, 0.5, 0.5], ["Ru", "2c", 0.5, 0.5, 0], ["Ru", "4i", 0, 0, 0.1664], ["Ru", "4j", 0.5, 0, 0.3336]], "relaxed_in": "r²SCAN", "starting_structure": "a calculated one from the Alexandria database"}, "ground_state": {"method": "r²SCAN", "program": "dft", "energy_above_hull_meV_per_atom": 43, "magnetic_order": "antiferromagnetic"}, "notes_on_the_results": {"notes": ["At Ru1, a coarser mesh of k-points changes the quadrupole coupling by 0.01 mm/s.", "At Ru1 the calculation gives a contact hyperfine field of zero.", "At Ru2 the calculation gives a contact hyperfine field of zero.", "At Ru3, a coarser mesh of k-points changes the quadrupole coupling by 0.01 mm/s.", "So its gradient, in 10²¹ V/m², isn't given as a value: Vzz = −0.20 along c and η = 0.23.", "At Ru3 the calculation gives a contact hyperfine field of size 4.4 T.", "By Löwdin's projections, Ru1's d orbitals hold 7.42 electrons, and dxy + dx²−y² − (dxz + dyz)/2 − dz² is 0.00, with z along the axis of Vzz; Ru2's d orbitals hold 7.41 electrons, and dxy + dx²−y² − (dxz + dyz)/2 − dz² is 0.00, with z along the axis of Vzz; Ru3's d orbitals hold 7.42 electrons, and dxy + dx²−y² − (dxz + dyz)/2 − dz² is −0.01, with z along the axis of Vzz. These counts move charge from anions to cations, so they compare only between sites with like neighbours, and to about 0.03 electron. A positive imbalance makes Vzz more positive, but uneven p orbitals, which aren't counted, often outweigh it."]}, "run_times": {"this_property": ["r²SCAN single point with electric field gradients, 2 runs (24 atoms, spin-polarised): 3.9 min (240 k-points) and 10 min (8×8×8 k-mesh) on 16 vCPUs (Intel Xeon).", "r²SCAN single point (24 atoms, 240 k-points, spin-polarised): 3.2 min on 16 vCPUs (Intel Xeon).", "Together these used 4.6 vCPU-hours."]}}